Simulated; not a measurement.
{"formula": "CsPb2Br5", "space_group": "I4/mcm", "property": "formation and cohesive energy", "units": {"formation energy": "eV per atom", "cohesive energy": "eV per atom"}, "notes": ["These energies are for 0 K, without zero-point motion, and without spin–orbit coupling unless their method names it.", "The starting structure is a calculated one from the Materials Project, with 16 atoms in the primitive cell.", "A method without structure_from relaxed the crystal itself. Its time sums all of its runs on this crystal, with any search of magnetic orders. A method with structure_from starts from that ground state, whose runs its time leaves out, and so does one with relaxed_again_from, which then relaxes the crystal by its own method. Runs on elements and free atoms, which many crystals share, are mostly left out too. Machines differ, so like runs' times can differ severalfold. K-points are counted before symmetry."], "calculated": {"the local density approximation": [{"method": "LDA", "program": "our DFT code", "notes": ["Its PAW files were made for PBE, and in tests two programs' LDA formation energies typically differed by 0.01 eV per atom, and by 0.02 in oxides."], "values": {"formation energy": -1.155}, "vCPU_hours": 0.089, "longest_run": "Our DFT code, LDA relaxation (16 atoms, 16 k-points, 6 steps): 12 s on 4 vCPUs (AMD EPYC)"}], "GGAs": [{"method": "AM05", "program": "VASP 6.6.1", "values": {"formation energy": -1.131}}, {"method": "BLYP", "program": "our DFT code", "values": {"formation energy": -1.222}, "vCPU_hours": 0.11, "longest_run": "Our DFT code, BLYP single point with band energies (16 atoms, 16 k-points, bands at 32 k-points): 21 s on 4 vCPUs (AMD EPYC)"}, {"method": "PBE", "program": "VASP 6.6.1", "values": {"formation energy": -1.173}}, {"method": "PBE", "program": "our DFT code", "values": {"formation energy": -1.174}, "vCPU_hours": 0.1, "longest_run": "Our DFT code, PBE single point with band energies (16 atoms, 16 k-points, bands at 31 k-points): 17 s on 4 vCPUs (AMD EPYC)"}, {"method": "PBEsol", "program": "our DFT code", "values": {"formation energy": -1.153}, "vCPU_hours": 0.067, "longest_run": "Our DFT code, PBEsol relaxation (16 atoms, 16 k-points, 7 steps): 14 s on 4 vCPUs (AMD EPYC)"}, {"method": "PBEsol", "program": "VASP 6.6.1", "values": {"formation energy": -1.153}}, {"method": "revPBE", "program": "our DFT code", "values": {"formation energy": -1.16}, "vCPU_hours": 0.2, "longest_run": "Our DFT code, revPBE relaxation (16 atoms, 16 k-points, 8 steps): 16 s on 4 vCPUs (AMD EPYC)"}, {"method": "RPBE", "program": "our DFT code", "values": {"formation energy": -1.166}, "vCPU_hours": 0.12, "longest_run": "Our DFT code, RPBE single point with band energies (16 atoms, 16 k-points, bands at 29 k-points): 20 s on 4 vCPUs (AMD EPYC)"}], "GGAs with dispersion forces": [{"method": "BEEF-vdW", "program": "VASP 6.6.1", "values": {"formation energy": -1.232}}, {"method": "optB86b-vdW", "program": "VASP 6.6.1", "values": {"formation energy": -1.206}}, {"method": "optB88-vdW", "program": "VASP 6.6.1", "values": {"formation energy": -1.235}}, {"method": "PBE+D3", "program": "our DFT code", "values": {"formation energy": -1.188}, "vCPU_hours": 0.07, "longest_run": "Our DFT code, PBE+D3 relaxation (16 atoms, 16 k-points, 7 steps): 15 s on 4 vCPUs (AMD EPYC)"}, {"method": "rev-vdW-DF2", "program": "VASP 6.6.1", "values": {"formation energy": -1.2}}, {"method": "revPBE+D3", "program": "our DFT code", "values": {"formation energy": -1.195}, "vCPU_hours": 0.07, "longest_run": "Our DFT code, revPBE+D3 relaxation (16 atoms, 16 k-points, 6 steps): 14 s on 4 vCPUs (AMD EPYC)"}, {"method": "rVV10", "program": "VASP 6.6.1", "values": {"formation energy": -1.199}}, {"method": "vdW-DF-cx", "program": "VASP 6.6.1", "values": {"formation energy": -1.19}}, {"method": "vdW-DF2", "program": "VASP 6.6.1", "values": {"formation energy": -1.271}}, {"method": "vdW-DF3-opt2", "program": "VASP 6.6.1", "values": {"formation energy": -1.197}}], "meta-GGAs": [{"method": "LAK", "program": "VASP 6.6.1", "values": {"formation energy": -1.386}}, {"method": "MS2", "program": "VASP 6.6.1", "values": {"formation energy": -1.179}}, {"method": "revTPSS", "program": "VASP 6.6.1", "notes": ["In our tests this functional took one or more elements, which it isn't run on, to energies that seem too low by over 0.1 eV per atom. A compound could do the same."], "values": {"formation energy": -1.218}}, {"method": "r²SCAN", "program": "our DFT code", "values": {"formation energy": -1.349, "cohesive energy": 2.97}, "vCPU_hours": 0.13, "longest_run": "Our DFT code, r²SCAN relaxation (16 atoms, 16 k-points, 6 steps): 17 s on 4 vCPUs (AMD EPYC)"}, {"method": "r²SCAN", "program": "VASP 6.6.1", "values": {"formation energy": -1.35, "cohesive energy": 2.96}}, {"method": "r²SCAN", "program": "ABINIT 10.8.3", "values": {"formation energy": -1.35}}, {"method": "r²SCAN+D3", "program": "our DFT code", "values": {"formation energy": -1.349}, "vCPU_hours": 0.19, "longest_run": "Our DFT code, r²SCAN+D3 relaxation (16 atoms, 16 k-points, 6 steps): 15 s on 4 vCPUs (AMD EPYC)"}, {"method": "r²SCAN+D4", "program": "our DFT code", "values": {"formation energy": -1.343}, "vCPU_hours": 0.16, "longest_run": "Our DFT code, r²SCAN+D4 relaxation (16 atoms, 16 k-points, 6 steps): 15 s on 4 vCPUs (AMD EPYC)"}, {"method": "r²SCAN+rVV10", "program": "our DFT code", "values": {"formation energy": -1.345, "cohesive energy": 3.14}, "vCPU_hours": 0.31, "longest_run": "Our DFT code, r²SCAN+rVV10 single point with band energies (16 atoms, 16 k-points, bands at 38 k-points): 26 s on 16 vCPUs (AMD EPYC)"}, {"method": "r²SCAN-L", "program": "VASP 6.6.1", "notes": ["In our tests this functional took one or more elements, which it isn't run on, to energies that seem too low by over 0.1 eV per atom. A compound could do the same."], "values": {"formation energy": -1.322}}, {"method": "SCAN", "program": "VASP 6.6.1", "values": {"formation energy": -1.269}}, {"method": "r²SCAN+rVV10, corrected for spin–orbit coupling", "program": "our DFT code", "structure_from": "r²SCAN+rVV10", "spin_orbit_shift_from": {"formation energy": "r²SCAN+rVV10+SOC in our DFT code"}, "values": {"formation energy": -1.273}, "vCPU_hours": 0.21, "longest_run": "Our DFT code, r²SCAN+rVV10+SOC single point with band energies (16 atoms, 16 k-points, with a search for the band edges over many further k-points): 37 s on 16 vCPUs (Intel Xeon)"}, {"method": "r²SCAN, corrected for spin–orbit coupling", "program": "our DFT code", "structure_from": "r²SCAN", "spin_orbit_shift_from": {"formation energy": "r²SCAN+SOC in our DFT code"}, "values": {"formation energy": -1.277}, "vCPU_hours": 0.19, "longest_run": "Our DFT code, r²SCAN+SOC single point with band energies (16 atoms, 16 k-points, with a search for the band edges over many further k-points): 32 s on 16 vCPUs (Intel Xeon)"}], "hybrid functionals": [{"method": "B3LYP", "program": "our DFT code", "values": {"formation energy": -1.323}, "vCPU_hours": 0.92, "longest_run": "Our DFT code, B3LYP relaxation (16 atoms, 9 k-points, 7 steps): 93 s on 16 vCPUs (Intel Xeon)"}, {"method": "HSE06", "program": "our DFT code", "values": {"formation energy": -1.265}, "vCPU_hours": 0.6, "longest_run": "Our DFT code, HSE06 relaxation (16 atoms, 9 k-points, 5 steps): 68 s on 16 vCPUs (AMD EPYC)"}, {"method": "HSE06", "program": "VASP 6.6.1", "values": {"formation energy": -1.274}}, {"method": "HSE06+D3", "program": "our DFT code", "values": {"formation energy": -1.284}, "vCPU_hours": 0.82, "longest_run": "Our DFT code, HSE06+D3 relaxation (16 atoms, 2×2×2 k-mesh, 5 steps): 73 s on 16 vCPUs (AMD EPYC)"}, {"method": "HSEsol", "program": "our DFT code", "values": {"formation energy": -1.261}, "vCPU_hours": 2.1, "longest_run": "Our DFT code, HSEsol relaxation (16 atoms, 9 k-points, 7 steps): 4.9 min on 16 vCPUs (AMD EPYC)"}, {"method": "PBE0", "program": "our DFT code", "values": {"formation energy": -1.284}, "vCPU_hours": 0.66, "longest_run": "Our DFT code, PBE0 relaxation (16 atoms, 9 k-points, 6 steps): 75 s on 16 vCPUs (AMD EPYC)"}, {"method": "r²SCAN0", "program": "our DFT code", "values": {"formation energy": -1.396}, "vCPU_hours": 0.46, "longest_run": "Our DFT code, r²SCAN0 relaxation (16 atoms, 9 k-points, 5 steps): 38 s on 16 vCPUs (AMD EPYC)"}, {"method": "r²SCANh", "program": "our DFT code", "values": {"formation energy": -1.371}, "vCPU_hours": 0.57, "longest_run": "Our DFT code, r²SCANh relaxation (16 atoms, 9 k-points, 4 steps): 59 s on 16 vCPUs (Intel Xeon)"}, {"method": "HSE06, corrected for spin–orbit coupling", "program": "our DFT code", "structure_from": "HSE06", "spin_orbit_shift_from": {"formation energy": "r²SCAN+SOC in our DFT code"}, "values": {"formation energy": -1.194}, "vCPU_hours": 0.8, "longest_run": "Our DFT code, HSE06+SOC single point with band energies (16 atoms, 2×2×2 k-mesh, bands at 1 k-point): 68 s on 32 vCPUs (AMD EPYC)"}]}, "without_a_value": [{"methods": ["OFR2 in VASP"], "why": "Our set-up doesn't run it."}]}